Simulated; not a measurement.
{"formula": "Ti3IrC", "space_group": "Imma", "property": "Bader charges", "method": {"name": "r²SCAN, with Bader's analysis of the density", "program": "our DFT code", "known_error": "In our tests on over 100 crystals, our DFT code's and VASP's mean charges of an element differed by 0.01 e in the median, and by about 0.3 e at most, in perchlorates, where our DFT code's match a calculation with all the electrons."}, "notes": ["A Bader charge is not an oxidation state: in a salt it's usually smaller, and in an alloy it also counts how the atoms share the space.", "Our own script averages the atoms' charges, and gives any maximum of the density on a bond between two like atoms of a non-metal or metalloid to those atoms.", "Electrons between the atoms, as in an electride, count as an atom's unless the density has a maximum there.", "The values leave out spin–orbit coupling."], "structure": {"cell": {"a": 5.834, "b": 8.193, "c": 5.888}, "sites": [["Ti", "4e", 0, 0.25, 0.0868], ["Ti", "8g", 0.25, 0.5486, 0.25], ["Ir", "4e", 0, 0.25, 0.5091], ["C", "4a", 0, 0, 0]], "relaxed_in": "r²SCAN", "starting_structure": "a calculated one from the Open Quantum Materials Database"}, "values": {"mean_charges_e": {"Ti": 1.54, "Ir": -2.5, "C": -2.12}, "mean_basin_volumes_Å3": {"Ti": 9.6, "Ir": 28.5, "C": 13.1}}, "ground_state": {"method": "r²SCAN", "program": "our DFT code", "energy_above_hull_meV_per_atom": 45, "magnetic_order": "none"}, "run_times": {"this_property": ["Our DFT code, r²SCAN single point with Bader charges (10 atoms, 600 k-points): 32 s on 4 vCPUs (AMD EPYC)."]}}